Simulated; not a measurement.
{"formula": "CaSc2O4", "space_group": "Cmcm", "property": "point defect", "of": {"defect": "Zr on Sc's site"}, "method": {"name": "HSE06 supercell at one k-point, with the atoms held where r²SCAN left them after a search in PBEsol, and corrected for its size", "program": "VASP 6.6.1, with our DFT code for the band gap and the permittivities, and pydefect 0.10.1 for the correction"}, "notes": ["Charges from +1 to −1 were calculated, in a supercell of 98 atoms whose images lie 10.3 Å apart. There, at one mean-value k-point, away from Γ, VASP relaxed ten defect structures with PBEsol, and then, with r²SCAN, the best at each charge that the defect held. A relaxation stops, often at its first step in the second functional, once it is predicted to gain under 4 meV more in the first or 8 meV in the second, and that gain is counted. One that runs out of steps may have up to 50 meV left. The size correction (after Kumagai and Oba) uses a static permittivity of 18 to 23 by axis.", "Only the nearest neighbours are listed, so longer bonds may be left out.", "The remaining notes are on the crystal's structure and ground state.", "The gap in r²SCAN is typically 20 to 30% too narrow, by our tests."], "caution": "Some of these results are doubtful; see the notes after them.", "structure": {"cell": {"a": 3.111, "b": 10.277, "c": 10.363}, "sites": [["Ca", "4c", 0, 0.1121, 0.25], ["Sc", "8f", 0, 0.3663, 0.0724], ["O", "4a", 0, 0, 0], ["O", "4c", 0, 0.4505, 0.25], ["O", "8f", 0, 0.2657, 0.61]], "relaxed_in": "r²SCAN", "starting_structure": "a calculated one from the Alexandria database"}, "values": {"host_band_gap_eV": 4.49, "stable_charges": [1, 0], "further_charges_may_be_stable": true, "transition_levels": [{"charges": "+1/0", "above_valence_band_eV": null, "below_conduction_band_eV": null}]}, "ground_state": {"method": "r²SCAN", "program": "our DFT code", "energy_above_hull_meV_per_atom": 16, "magnetic_order": "none"}, "notes_on_the_results": {"notes": ["VASP then ran HSE06 on two of the defect's structures and on the perfect cell, with the atoms held. Those are the states that were stable in r²SCAN or might become so, with any other spin that lay lowest in PBEsol but that neither of the two could hold, and the hybrid hasn't tested any other charge. The valence-band top is the perfect cell's highest level, moved by r²SCAN's step from its k-point to the true top, and the gap of 4.5 eV is HSE06's by our DFT code.", "As the Fermi level rises through the gap, the defect's charge goes from +1 to 0. (+1/0) isn't settled: at a charge of 0, the study in r²SCAN, with self-interaction taken out, traps its electron, and the hybrid binds it less than that study does, and by under 0.6 eV if at all, on a structure from that study. It isn't known whether the defect can turn negative.", "Counting from the valence-band top, the study from r²SCAN's energies, in the same gap, has (+1/0) at 4.09 eV. That study's energy at a charge of 0 isn't plain r²SCAN's, whose self-interaction tends to spread a carrier. The trapped electron's energy is taken from its orbital, as calculated in the same structure without that carrier. Not all of that study's levels are settled.", "At a charge of +1, it has 6 O at 2.03 to 2.17 Å, where Sc had 6 O at 2.03 to 2.21 Å.", "With self-interaction taken out, the study in r²SCAN traps an electron 0.39 eV from the conduction-band bottom, at a charge of 0. Methods can differ by half an eV or more on such a carrier, even on one structure.", "Where Zr has a partly filled d or f shell, its levels are less sure, since its structures and spins come from semilocal functionals, and a hybrid too can misplace such a shell. At a charge of −1 the extra electrons spread widely from each of the search's usual starting structures that settled in PBEsol, whose conduction band lies too low. So four distorted starting structures were relaxed again at a k-point where that band lies 0.37 eV higher. None gave a settled structure with those electrons localised in the gap. A DX centre isn't ruled out.", "These further numbers aren't settled. A state at a charge of 0 isn't counted, since a carrier is bound less than in r²SCAN with its self-interaction taken out. If it is counted, then by HSE06's own states, at +1 and 0, (+1/0) lies 0.12 eV below the conduction-band bottom.", "No starting structure put a second electron into the first one's distortion, so a state with two may lie lower than any here, which would deepen its level or add one.", "HSE06 often makes so wide a gap too narrow, by a few tenths of an eV or, in the widest, by over 2 eV, so levels may lie further from one edge or both than is given, and one just inside the true gap may be missed.", "The remaining notes are on the crystal's structure and ground state.", "The crystal lies 16 meV per atom above another structure of this formula, a measured one (COD 1528585) in space group Pnma."], "on_the_method": {"known_error": "Twenty donors' levels were 0.13 eV from measured ones on average, but the eight deeper than 0.1 eV were 0.3 off and the worst 1.2."}}, "run_times": {"this_property": ["Our DFT code, r²SCAN single point (14 atoms, 80 k-points): 13 s on 4 vCPUs (AMD EPYC).", "Our DFT code, HSE06 single point (14 atoms, 48 k-points): 42 s on 16 vCPUs (AMD EPYC).", "Our DFT code, r²SCAN single point with band energies (14 atoms, 108 k-points, bands at 4 k-points): 12 s on 4 vCPUs (AMD EPYC).", "Our DFT code, r²SCAN DFPT Γ-point phonons, permittivity and Born charges with their ground state (14 atoms, 80 k-points, further k-points of its own for the field's response): 26 s on 16 vCPUs (AMD EPYC).", "pydefect, finite-size charge corrections, 16 runs: 2 to 5 s each on 4 vCPUs (AMD EPYC), summing to 48 s.", "Its runs, timed or not, include those on the perfect crystal, and the semilocal search for the defect's structures."]}}